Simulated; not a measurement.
{"formula": "Mg2CoRh9", "space_group": "P4/mmm", "property": "relaxed structure and formation energy", "method": {"name": "r²SCAN", "program": "dft", "known_error": "On magnetic metals in our tests, it missed measured formation enthalpies by 0.08 eV per atom and volumes by 2% on average. Its competing phases and elements may have used any of our builds. Put on one zero, their energies agreed within 0.13 meV per atom in nine of ten, but about one magnetic run in fifty ended in another state."}, "notes": ["A learned potential took the relaxation's first steps, and DFT finished it. No distortion of lower symmetry was looked for, except any that an order of spins or orbitals brings, so the crystal may be unstable against one.", "The hull is built from a list of measured and predicted phases of these elements, in the same method. Most of those were relaxed by a learned potential and then loosely by DFT, which in a few left the potential's cell as it was.", "In our tests the cohesive energies of 22 transition metals missed by 0.4 eV per atom on average, and a compound carries its elements' errors in proportion.", "The states at the Fermi level are averaged over about 0.1 eV.", "A label such as Rh1 counts that element's sites, in the structure's order.", "The formation energy is relative to hcp Mg, ferromagnetic fcc Co (lower in r²SCAN than its usual form) and fcc Rh.", "Our list of phases has no other structure of this formula, so none was compared.", "r²SCAN puts the magnetic metals Cr, Fe and Co too low in energy beside many of their compounds, so one that has been made can seem unstable, most of all where that element is among its competing phases. In our tests, the formation energies of CoSb, Co₂P, Zr₂Co, HfCo₂, FeGe, FeSi and Cr₃Si lay about 0.1 to 0.2 eV per atom above measured ones, but those of Pt's alloys with Cr or Fe (CrPt₃, FePt, FePt₃ and Fe₃Pt) lay about as far below.", "r²SCAN can give a metal moments that are too large, or that the real one lacks, and can choose the wrong order."], "caution": "Some of these results are doubtful; see the notes after them.", "structure": {"cell": {"a": 3.795, "c": 11.555}, "sites": [["Mg", "2g", 0, 0, 0.331], ["Co", "1a", 0, 0, 0], ["Rh", "1c", 0.5, 0.5, 0], ["Rh", "2e", 0, 0.5, 0.5], ["Rh", "2h", 0.5, 0.5, 0.329], ["Rh", "4i", 0, 0.5, 0.1585]], "relaxed_in": "r²SCAN", "before_relaxation": {"source": "a calculated one from the Alexandria database", "space_group": "P4/mmm", "cell": {"a": 3.836, "c": 11.648}, "sites": [["Mg", "2g", 0, 0, 0.3307], ["Co", "1a", 0, 0, 0], ["Rh", "1c", 0.5, 0.5, 0], ["Rh", "2e", 0, 0.5, 0.5], ["Rh", "2h", 0.5, 0.5, 0.3293], ["Rh", "4i", 0, 0.5, 0.1584]]}}, "values": {"formation_energy_eV_per_atom": -0.122, "energy_above_hull_meV_per_atom": 66, "cohesive_energy_eV_per_atom": 4.88, "band_gap_eV": 0.0, "states_at_fermi_level_per_eV_per_atom": 0.91, "unenhanced_sommerfeld_coefficient_mJ_per_K2_per_mol_of_atoms": 2.15, "density_g_per_cm3": 10.32, "volume_Å3_per_atom": 13.87, "magnetic_order": "antiferromagnetic", "kind_of_order_is_decided_in_this_method": false, "net_moment_μB_per_formula_unit": 0.0, "dimensions_of_bonding": 3, "is_polar": false, "nearest_neighbours_Å": {"Co–Rh": 2.64, "Rh–Rh": 2.64, "Mg–Rh": 2.68}, "neighbours": {"Mg": "12 Rh (4 at 2.68, 4 at 2.72 and 4 at 2.75 Å) [cuboctahedron]", "Co": "12 Rh (8 at 2.64 and 4 at 2.68 Å) [cuboctahedron]", "Rh1": "8 Rh at 2.64 Å and 4 Co at 2.68 Å [cuboctahedron]", "Rh2": "8 Rh (4 at 2.68 and 4 at 2.74 Å) and 4 Mg at 2.72 Å [cuboctahedron]", "Rh3": "4 Mg at 2.68 Å and 8 Rh at 2.74 Å [cuboctahedron]", "Rh4": "2 Co at 2.64 Å, 8 Rh (2 at 2.64, 4 at 2.68 and 2 at 2.74 Å) and 2 Mg at 2.75 Å [cuboctahedron]"}, "shortest_distances_of_other_pairs_Å": {"Mg–Mg": 3.79, "Co–Co": 3.79, "Mg–Co": 3.82}, "lowest_mixture_of_other_formulas": [{"formula": "MgRh3", "space_group": "Imm2", "share_of_atoms": 0.488, "formation_energy_eV_per_atom": -0.267, "structure_is_from": "the Materials Project"}, {"formula": "MgRh7", "space_group": "Fm-3m", "share_of_atoms": 0.357, "formation_energy_eV_per_atom": -0.15, "structure_is_from": "Alexandria"}, {"formula": "Co7Rh6", "space_group": "R-3m", "share_of_atoms": 0.155, "formation_energy_eV_per_atom": -0.029, "structure_is_from": "our own calculations"}], "energy_above_that_mixture_meV_per_atom": 66}, "notes_on_the_results": {"notes": ["The magnetic order is undecided, since the lowest states are too close to rank with confidence."]}, "run_times": {"relaxation_and_ground_state": ["The learned potential PET-OMat, first guess at the structure, which DFT may not use (12 atoms): 11 s on 4 vCPUs (AMD EPYC).", "r²SCAN single point, 7 runs (12 atoms): from 12 s (243 k-points, light settings) to 43 s (196 k-points, spin-polarised, light settings) on 4 vCPUs (Intel Xeon), summing to 2.9 min.", "r²SCAN single point, 9 runs (spin-polarised): from 15 s (12 atoms, 486 k-points) to 1.8 min (48 atoms, 64 k-points, light settings) on 16 vCPUs (Intel Xeon), summing to 5.2 min.", "r²SCAN relaxation, 4 runs (spin-polarised): from 29 s (12 atoms, 486 k-points, 4 steps) to 86 s (24 atoms, 324 k-points, 4 steps) on 16 vCPUs (Intel Xeon), summing to 3.8 min.", "r²SCAN single point with band energies (24 atoms, 324 k-points, bands at 77 k-points, spin-polarised): 78 s on 16 vCPUs (Intel Xeon).", "Together these used 2.9 vCPU-hours."]}}